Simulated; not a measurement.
{"material": "ZrZn on CdTe(110)", "family": "metallic compounds on III–V and II–VI semiconductors", "design": {"semiconductor": "CdTe", "face": "(110)", "contact": "ZrZn"}, "name": "ZrZn on CdTe(110)", "semiconductor": "CdTe", "semiconductor_face": "(110)", "contact": "ZrZn", "contact_structure": "relaxed from COD 1540230", "contact_space_group": "Pm-3m", "spin": "none, so any magnetic order is left out", "terminating_element": null, "segregated_element": null, "method": "Periodic cells of alternating semiconductor and contact, each with two interfaces and its own orientation of the contact, which takes the strain. The learned potential PET-MAD chose each cell's endings and arrangement. Our DFT code then relaxed all but the semiconductor's middle in r²SCAN (PAW, 480 eV). A barrier joins r²SCAN's Fermi level to the bulk's HSE06 band edges through the electrostatic potential in that middle, with spin–orbit coupling in the valence edge. It and the interface energy are means of the cell's two interfaces. The interface energy is against the bulk semiconductor and the strained contact, whose strain energy is the learned potential's, at the chemical potentials given, which are in the middle of any range that is left free, and against the pure element for any added atoms. That with no reservoir has each cell at the potentials that favour it least, of those that the two crystals allow. A relaxation has settled once its forces are under 0.12 eV/Å and the next step promises under 0.03 eV, or once they are under 0.35 eV/Å and two steps have gained under 0.03 eV.", "check_against_measurements": {"summary": "This method failed its comparison with measurements on such contacts. Against 47 published barriers of cleanly laid contacts on III–V crystals, nearly all pure metals and two on an antimony-covered face, it was 0.30 eV off (root mean square), and 0.19 eV too low on average. The difference between two contacts on one crystal was 0.22 eV off, which is worse than the 0.17 eV of predicting none, though the difference between two semiconductors under one metal did beat that. These compounds, the ordered alloys and interface energies are unchecked. So these values are this method's, and aren't known to be a real contact's.", "properties": {}}, "notes": ["every interface is clean and at 0 K; the search lets the outer 3 to 4 Å of each crystal mix, which for a reactive metal can take up most or all of the contact, as that may be only 11 Å thick", "the search is short and can miss the lowest arrangement, and the barriers have no image lowering or band bending", "the k-mesh is shifted to leave out the zone's centre, so states at a band's very edge aren't sampled; a negative barrier means that the Fermi level lies in the band, and its size is rough", "VASP supplied the band edges' small steps from the k-mesh to the true extrema, and the spin–orbit shift", "the comparison with measurements above has no II–VI crystal; in a separate one, electron barriers on ZnS, ZnTe and CdTe were nearly 0.4 eV too low"], "caution": "Some of these results are doubtful; see the notes after them.", "electron_barrier_eV": -0.12, "hole_barrier_eV": 1.37, "hse06_band_gap_eV": 1.24, "interface_energy_J_per_m2": 0.35, "interface_energy_with_no_reservoir_J_per_m2": 0.8, "values_are": "means over the cells", "cells_without_a_result": 0, "barrier_standard_error_eV": 0.1, "barrier_standard_error_is": "from the difference between a cell's two interfaces", "chemical_potentials_against_the_elements_eV": {"Cd": -0.57, "Te": -0.57, "Zr": -0.33, "Zn": -0.33}, "cells": [{"contact_face": "(100)", "contact_strains_percent": [4.7, -1.3], "area_angstrom2": 91.3, "formula": "Cd39Te43Zn32Zr40", "electron_barrier_eV": -0.08, "hole_barrier_eV": 1.32, "interface_energy_J_per_m2": 0.33, "k_mesh": [4, 2, 1], "largest_force_eV_per_angstrom": 0.104, "relaxation_settled": true, "thickest_mixed_layer_angstrom": 0.0, "contact_atoms": 72, "contact_atoms_over_3.6_angstrom_from_the_semiconductors": 52, "structure_from_the_learned_potential": {"lattice_angstrom": [[0.0, 6.561, 0.0], [-13.917, 0.0, 0.0], [-0.004, -3.285, 45.338]], "species": ["Zr", "Zr", "Zr", "Zr", "Zr", "Zr", "Zr", "Zr", "Zn", "Zn", "Zn", "Zn", "Zn", "Zn", "Zn", "Zn", "Zr", "Zr", "Zr", "Zr", "Zr", "Zr", "Zr", "Zr", "Te", "Te", "Te", "Te", "Te", "Cd", "Cd", "Cd", "Cd", "Te", "Te", "Te", "Cd", "Cd", "Te", "Cd", "Te", "Te", "Cd", "Cd", "Te", "Te", "Te", "Cd", "Cd", "Cd", "Te", "Te", "Te", "Cd", "Cd", "Cd", "Te", "Te", "Te", "Cd", "Cd", "Cd", "Te", "Te", "Te", "Cd", "Cd", "Cd", "Te", "Te", "Te", "Cd", "Cd", "Cd", "Te", "Te", "Te", "Cd", "Cd", "Cd", "Te", "Te", "Te", "Cd", "Cd", "Cd", "Cd", "Cd", "Te", "Te", "Cd", "Te", "Cd", "Cd", "Te", "Te", "Te", "Cd", "Cd", "Cd", "Cd", "Te", "Te", "Te", "Te", "Te", "Zr", "Zr", "Zr", "Zr", "Zr", "Zr", "Zr", "Zr", "Zn", "Zn", "Zn", "Zn", "Zn", "Zn", "Zn", "Zn", "Zr", "Zr", "Zr", "Zr", "Zr", "Zr", "Zr", "Zr", "Zn", "Zn", "Zn", "Zn", "Zn", "Zn", "Zn", "Zn", "Zr", "Zr", "Zr", "Zr", "Zr", "Zr", "Zr", "Zr", "Zn", "Zn", "Zn", "Zn", "Zn", "Zn", "Zn", "Zn"], "cartesian_positions_angstrom": [[-11.014, 0.61, -19.498], [-7.539, 0.61, -19.498], [-11.015, 3.937, -19.48], [-7.539, 3.937, -19.481], [-4.06, 3.922, -19.421], [-0.574, 3.924, -19.419], [-0.583, 0.625, -19.415], [-4.047, 0.623, -19.413], [-9.278, 2.254, -17.974], [-12.68, 2.272, -17.938], [-5.876, 2.271, -17.943], [-2.317, 2.306, -17.851], [-9.276, 5.541, -17.847], [-12.715, 5.561, -17.811], [-5.837, 5.559, -17.814], [-2.315, 5.55, -17.79], [-10.978, 0.619, -16.198], [-7.575, 0.619, -16.199], [-0.453, 0.756, -16.169], [-7.592, 3.833, -16.18], [-10.958, 3.834, -16.18], [-4.187, 0.758, -16.174], [-0.42, 3.868, -16.16], [-4.213, 3.866, -16.166], [-2.324, 5.602, -14.811], [-2.314, 2.333, -14.454], [-9.273, 2.183, -14.337], [-5.873, 2.251, -14.251], [-12.675, 2.247, -14.25], [-9.277, 5.554, -14.167], [-12.401, 5.58, -14.128], [-6.153, 5.582, -14.126], [-2.314, 3.45, -11.702], [-4.686, 5.084, -11.672], [-13.863, 5.086, -11.669], [-9.277, 4.791, -11.436], [-11.704, 3.281, -11.402], [-6.847, 3.291, -11.388], [-2.318, 1.739, -9.413], [-9.276, 6.538, -9.206], [-6.947, 1.581, -9.207], [-11.605, 1.585, -9.207], [-4.584, 0.033, -9.253], [-0.046, 0.037, -9.251], [-0.031, 4.928, -6.979], [-9.276, 4.89, -6.927], [-4.606, 4.927, -6.979], [-11.622, 3.303, -6.916], [-6.928, 3.302, -6.917], [-2.316, 3.244, -6.967], [-11.598, 1.64, -4.639], [-6.959, 1.64, -4.639], [-2.32, 1.64, -4.639], [-9.278, 0.0, -4.639], [-4.639, 0.0, -4.639], [0.0, 0.0, -4.639], [-9.278, 4.92, -2.32], [-4.639, 4.92, -2.32], [0.0, 4.92, -2.32], [-6.959, 3.28, -2.32], [-2.32, 3.28, -2.32], [-11.598, 3.28, -2.32], [-6.959, 1.64, 0.0], [-2.32, 1.64, 0.0], [-11.598, 1.64, 0.0], [-4.639, 0.0, 0.0], [0.0, 0.0, 0.0], [-9.278, 0.0, 0.0], [-4.639, 4.92, 2.32], [0.0, 4.92, 2.32], [-9.278, 4.92, 2.32], [-2.32, 3.28, 2.32], [-11.598, 3.28, 2.32], [-6.959, 3.28, 2.32], [-2.32, 1.64, 4.639], [-11.598, 1.64, 4.639], [-6.959, 1.64, 4.639], [0.0, 0.0, 4.639], [-9.278, 0.0, 4.639], [-4.639, 0.0, 4.639], [-0.033, 4.925, 6.976], [-9.278, 4.89, 6.926], [-4.607, 4.924, 6.976], [-11.623, 3.303, 6.92], [-6.931, 3.301, 6.92], [-2.318, 3.242, 6.97], [-4.588, 0.03, 9.25], [-0.053, 0.032, 9.251], [-6.951, 1.576, 9.204], [-11.61, 1.577, 9.203], [-9.281, 6.532, 9.213], [-2.323, 1.736, 9.412], [-6.842, 3.285, 11.385], [-11.712, 3.278, 11.394], [-9.28, 4.776, 11.43], [-4.687, 5.085, 11.666], [-13.871, 5.08, 11.664], [-2.319, 3.448, 11.702], [-6.156, 5.566, 14.126], [-12.415, 5.565, 14.133], [-9.288, 5.536, 14.167], [-5.884, 2.246, 14.246], [-12.685, 2.243, 14.246], [-9.284, 2.173, 14.33], [-2.325, 2.325, 14.444], [-2.325, 5.594, 14.823], [-4.199, 0.749, 16.167], [-4.221, 3.857, 16.163], [-0.451, 0.749, 16.168], [-0.429, 3.856, 16.162], [-7.603, 3.822, 16.181], [-7.585, 0.609, 16.195], [-10.965, 3.823, 16.182], [-10.981, 0.611, 16.196], [-2.326, 5.546, 17.788], [-5.845, 5.549, 17.811], [-12.721, 5.549, 17.812], [-9.282, 5.534, 17.848], [-2.326, 2.291, 17.852], [-5.883, 2.264, 17.94], [-12.685, 2.264, 17.941], [-9.281, 2.244, 17.977], [-0.582, 3.916, 19.42], [-4.066, 3.914, 19.421], [-0.588, 0.616, 19.415], [-4.059, 0.615, 19.414], [-7.543, 3.929, 19.484], [-11.016, 3.928, 19.483], [-11.02, 0.601, 19.498], [-7.541, 0.601, 19.5], [-9.279, 2.268, 21.075], [-5.769, 2.268, 21.042], [-2.322, 2.269, 21.012], [-12.791, 2.269, 21.038], [-9.28, 5.55, 21.114], [-5.762, 5.547, 21.07], [-2.323, 5.544, 21.037], [-12.798, 5.546, 21.066], [-7.509, 0.628, 22.676], [-4.033, 0.625, 22.666], [-0.607, 0.624, 22.664], [-11.051, 0.629, 22.674], [-7.512, 3.908, 22.666], [-4.032, 3.904, 22.676], [-0.609, 3.904, 22.673], [-11.05, 3.909, 22.665], [-9.281, 2.268, 24.226], [-5.762, 2.271, 24.273], [-2.319, 2.263, 24.302], [-12.798, 2.271, 24.272], [-9.281, 5.554, 24.265], [-5.768, 5.547, 24.3], [-2.319, 5.554, 24.324], [-12.79, 5.55, 24.299]]}, "structure_relaxed_in_r2scan": {"lattice_angstrom": [[0.0, 6.561, 0.0], [-13.917, 0.0, 0.0], [-0.005, -3.288, 45.5]], "species": ["Zr", "Zr", "Zr", "Zr", "Zr", "Zr", "Zr", "Zr", "Zn", "Zn", "Zn", "Zn", "Zn", "Zn", "Zn", "Zn", "Zr", "Zr", "Zr", "Zr", "Zr", "Zr", "Zr", "Zr", "Te", "Te", "Te", "Te", "Te", "Cd", "Cd", "Cd", "Cd", "Te", "Te", "Te", "Cd", "Cd", "Te", "Cd", "Te", "Te", "Cd", "Cd", "Te", "Te", "Te", "Cd", "Cd", "Cd", "Te", "Te", "Te", "Cd", "Cd", "Cd", "Te", "Te", "Te", "Cd", "Cd", "Cd", "Te", "Te", "Te", "Cd", "Cd", "Cd", "Te", "Te", "Te", "Cd", "Cd", "Cd", "Te", "Te", "Te", "Cd", "Cd", "Cd", "Te", "Te", "Te", "Cd", "Cd", "Cd", "Cd", "Cd", "Te", "Te", "Cd", "Te", "Cd", "Cd", "Te", "Te", "Te", "Cd", "Cd", "Cd", "Cd", "Te", "Te", "Te", "Te", "Te", "Zr", "Zr", "Zr", "Zr", "Zr", "Zr", "Zr", "Zr", "Zn", "Zn", "Zn", "Zn", "Zn", "Zn", "Zn", "Zn", "Zr", "Zr", "Zr", "Zr", "Zr", "Zr", "Zr", "Zr", "Zn", "Zn", "Zn", "Zn", "Zn", "Zn", "Zn", "Zn", "Zr", "Zr", "Zr", "Zr", "Zr", "Zr", "Zr", "Zr", "Zn", "Zn", "Zn", "Zn", "Zn", "Zn", "Zn", "Zn"], "cartesian_positions_angstrom": [[-11.016, 0.605, -19.527], [-7.537, 0.605, -19.528], [-11.018, 3.937, -19.53], [-7.536, 3.937, -19.531], [-4.059, 3.922, -19.47], [-0.576, 3.922, -19.469], [-0.566, 0.625, -19.468], [-4.068, 0.626, -19.47], [-9.276, 2.264, -17.98], [-12.685, 2.273, -17.944], [-5.868, 2.273, -17.946], [-2.317, 2.271, -17.871], [-9.276, 5.545, -17.867], [-12.743, 5.552, -17.814], [-5.808, 5.553, -17.815], [-2.318, 5.572, -17.853], [-10.978, 0.635, -16.198], [-7.572, 0.635, -16.198], [-0.472, 0.775, -16.134], [-7.585, 3.85, -16.198], [-10.966, 3.85, -16.198], [-4.164, 0.776, -16.135], [-0.475, 3.824, -16.149], [-4.162, 3.822, -16.15], [-2.32, 5.58, -14.889], [-2.316, 2.298, -14.373], [-9.276, 2.186, -14.319], [-5.891, 2.287, -14.241], [-12.66, 2.288, -14.243], [-9.275, 5.545, -14.158], [-12.361, 5.585, -14.101], [-6.189, 5.586, -14.1], [-2.316, 3.43, -11.693], [-4.669, 5.083, -11.634], [-13.881, 5.084, -11.634], [-9.277, 4.752, -11.386], [-11.721, 3.261, -11.434], [-6.832, 3.267, -11.426], [-2.317, 1.72, -9.377], [-9.277, 6.539, -9.234], [-6.95, 1.584, -9.198], [-11.602, 1.586, -9.198], [-4.598, 0.028, -9.251], [-0.035, 0.029, -9.25], [-0.024, 4.923, -6.954], [-9.276, 4.905, -6.914], [-4.612, 4.922, -6.955], [-11.612, 3.305, -6.941], [-6.941, 3.304, -6.942], [-2.318, 3.249, -6.983], [-11.598, 1.64, -4.639], [-6.959, 1.64, -4.639], [-2.32, 1.64, -4.639], [-9.278, 0.0, -4.639], [-4.639, 0.0, -4.639], [0.0, 0.0, -4.639], [-9.278, 4.92, -2.32], [-4.639, 4.92, -2.32], [0.0, 4.92, -2.32], [-6.959, 3.28, -2.32], [-2.32, 3.28, -2.32], [-11.598, 3.28, -2.32], [-6.959, 1.64, 0.0], [-2.32, 1.64, 0.0], [-11.598, 1.64, 0.0], [-4.639, 0.0, 0.0], [0.0, 0.0, 0.0], [-9.278, 0.0, 0.0], [-4.639, 4.92, 2.32], [0.0, 4.92, 2.32], [-9.278, 4.92, 2.32], [-2.32, 3.28, 2.32], [-11.598, 3.28, 2.32], [-6.959, 3.28, 2.32], [-2.32, 1.64, 4.639], [-11.598, 1.64, 4.639], [-6.959, 1.64, 4.639], [0.0, 0.0, 4.639], [-9.278, 0.0, 4.639], [-4.639, 0.0, 4.639], [-0.026, 4.92, 6.95], [-9.278, 4.904, 6.911], [-4.614, 4.92, 6.95], [-11.613, 3.305, 6.939], [-6.944, 3.304, 6.939], [-2.32, 3.249, 6.98], [-4.602, 0.028, 9.241], [-0.039, 0.028, 9.241], [-6.953, 1.58, 9.19], [-11.606, 1.582, 9.191], [-9.281, 6.539, 9.229], [-2.321, 1.717, 9.369], [-6.833, 3.262, 11.417], [-11.725, 3.258, 11.423], [-9.28, 4.744, 11.37], [-4.673, 5.082, 11.62], [-13.886, 5.08, 11.619], [-2.321, 3.429, 11.679], [-6.195, 5.581, 14.081], [-12.369, 5.58, 14.083], [-9.282, 5.542, 14.137], [-5.897, 2.279, 14.218], [-12.666, 2.278, 14.22], [-9.282, 2.177, 14.294], [-2.323, 2.291, 14.351], [-2.323, 5.573, 14.859], [-4.168, 0.768, 16.109], [-4.168, 3.817, 16.122], [-0.479, 0.767, 16.11], [-0.479, 3.816, 16.122], [-7.592, 3.843, 16.17], [-7.578, 0.629, 16.173], [-10.97, 3.843, 16.17], [-10.984, 0.629, 16.174], [-2.324, 5.562, 17.82], [-5.817, 5.545, 17.783], [-12.746, 5.543, 17.783], [-9.281, 5.539, 17.836], [-2.323, 2.265, 17.839], [-5.875, 2.268, 17.915], [-12.688, 2.268, 17.915], [-9.28, 2.256, 17.95], [-0.58, 3.915, 19.427], [-4.066, 3.915, 19.427], [-0.57, 0.618, 19.425], [-4.075, 0.618, 19.426], [-7.542, 3.93, 19.49], [-11.02, 3.93, 19.49], [-11.02, 0.597, 19.488], [-7.543, 0.597, 19.488], [-9.281, 2.264, 21.107], [-5.779, 2.267, 21.082], [-2.323, 2.264, 21.044], [-12.784, 2.267, 21.082], [-9.282, 5.541, 21.136], [-5.763, 5.544, 21.102], [-2.323, 5.554, 21.072], [-12.8, 5.544, 21.101], [-7.523, 0.621, 22.722], [-4.041, 0.629, 22.724], [-0.604, 0.629, 22.724], [-11.04, 0.621, 22.721], [-7.523, 3.901, 22.727], [-4.04, 3.909, 22.72], [-0.604, 3.909, 22.72], [-11.04, 3.901, 22.727], [-9.282, 2.259, 24.311], [-5.761, 2.265, 24.343], [-2.322, 2.273, 24.372], [-12.8, 2.264, 24.343], [-9.282, 5.544, 24.338], [-5.777, 5.546, 24.361], [-2.322, 5.545, 24.396], [-12.785, 5.546, 24.361]]}}, {"contact_face": "(100)", "contact_strains_percent": [-1.3, -6.9], "area_angstrom2": 60.9, "formula": "Cd20Te25Zn21Zr25", "electron_barrier_eV": -0.08, "hole_barrier_eV": 1.32, "interface_energy_J_per_m2": 0.35, "rough_electron_barriers_at_the_semiconductors_upper_and_lower_faces_from_the_field_in_its_middle_eV": [-0.4, 0.25], "k_mesh": [4, 4, 1], "largest_force_eV_per_angstrom": 0.081, "relaxation_settled": true, "thickest_mixed_layer_angstrom": 1.5, "contact_atoms": 46, "contact_atoms_over_3.6_angstrom_from_the_semiconductors": 30, "structure_from_the_learned_potential": {"lattice_angstrom": [[0.0, 6.561, 0.0], [-9.278, 0.0, 0.0], [2.061, 3.311, 39.889]], "species": ["Zr", "Zr", "Zr", "Zr", "Zr", "Zr", "Te", "Te", "Te", "Zn", "Zn", "Zn", "Te", "Te", "Cd", "Cd", "Te", "Te", "Cd", "Cd", "Te", "Te", "Cd", "Cd", "Te", "Te", "Cd", "Cd", "Te", "Te", "Cd", "Cd", "Te", "Te", "Cd", "Cd", "Te", "Te", "Cd", "Cd", "Te", "Te", "Cd", "Cd", "Cd", "Te", "Te", "Cd", "Cd", "Zr", "Cd", "Te", "Te", "Te", "Te", "Zr", "Zr", "Zr", "Zr", "Zr", "Zr", "Zn", "Zn", "Zn", "Zn", "Zn", "Zn", "Zr", "Zr", "Zr", "Zr", "Zr", "Zr", "Zn", "Zn", "Zn", "Zn", "Zn", "Zn", "Zr", "Zr", "Zr", "Zr", "Zr", "Zr", "Zn", "Zn", "Zn", "Zn", "Zn", "Zn"], "cartesian_positions_angstrom": [[-7.733, 0.581, -14.352], [-1.539, 0.58, -14.351], [-7.725, 3.812, -14.295], [-1.549, 3.812, -14.299], [-4.635, 0.451, -14.108], [-4.634, 3.762, -13.945], [0.004, 2.186, -12.328], [-6.55, 5.52, -12.22], [-2.72, 5.517, -12.221], [-6.102, 2.089, -12.125], [-3.164, 2.085, -12.133], [-4.632, 3.9, -10.67], [-2.54, 1.653, -9.377], [-6.736, 1.652, -9.373], [-4.636, 6.175, -9.238], [0.0, 0.489, -9.0], [-4.637, 4.813, -6.791], [0.0, 4.944, -7.059], [-2.303, 3.246, -6.984], [-6.97, 3.248, -6.982], [-2.32, 1.64, -4.639], [-6.959, 1.64, -4.639], [0.0, 0.0, -4.639], [-4.639, 0.0, -4.639], [0.0, 4.92, -2.32], [-4.639, 4.92, -2.32], [-6.959, 3.28, -2.32], [-2.32, 3.28, -2.32], [-6.959, 1.64, 0.0], [-2.32, 1.64, 0.0], [-4.639, 0.0, 0.0], [0.0, 0.0, 0.0], [-4.639, 4.92, 2.32], [0.0, 4.92, 2.32], [-2.32, 3.28, 2.32], [-6.959, 3.28, 2.32], [-2.32, 1.64, 4.639], [-6.959, 1.64, 4.639], [0.0, 0.0, 4.639], [-4.639, 0.0, 4.639], [0.03, 4.902, 7.015], [-4.702, 4.987, 7.002], [-6.903, 3.217, 7.003], [-2.391, 3.391, 6.807], [-9.163, 0.415, 8.9], [-2.401, 1.652, 9.08], [-6.77, 1.661, 9.53], [-4.552, 6.286, 9.586], [-3.21, 3.92, 10.477], [-7.179, 2.267, 12.456], [-4.247, 5.603, 12.49], [-7.142, 5.336, 12.693], [-1.304, 5.471, 12.679], [-0.651, 2.187, 12.731], [-4.325, 2.224, 12.775], [-2.578, 3.824, 14.72], [-2.559, 0.6, 14.698], [-8.723, 0.487, 14.774], [-8.766, 3.883, 14.812], [-5.693, 0.525, 14.846], [-5.673, 3.829, 14.889], [-4.061, 5.498, 16.582], [-1.018, 2.172, 16.602], [-1.056, 5.499, 16.609], [-4.079, 2.168, 16.621], [-7.268, 2.179, 16.654], [-7.237, 5.478, 16.682], [-2.567, 0.552, 18.439], [-8.767, 0.548, 18.471], [-5.659, 0.552, 18.442], [-2.566, 3.83, 18.404], [-8.767, 3.833, 18.454], [-5.655, 3.832, 18.429], [-4.113, 2.214, 20.224], [-1.041, 2.216, 20.235], [-7.203, 2.212, 20.255], [-4.117, 5.452, 20.225], [-1.038, 5.451, 20.242], [-7.201, 5.456, 20.253], [-2.575, 0.549, 21.997], [-8.782, 0.558, 22.017], [-5.637, 0.556, 22.016], [-2.576, 3.833, 22.05], [-8.782, 3.83, 22.058], [-5.637, 3.829, 22.057], [-4.025, 2.142, 23.863], [-1.126, 2.144, 23.862], [-7.211, 2.18, 23.852], [-4.01, 5.522, 23.892], [-1.14, 5.52, 23.891], [-7.213, 5.524, 23.754]]}, "structure_relaxed_in_r2scan": {"lattice_angstrom": [[0.0, 6.561, 0.0], [-9.278, 0.0, 0.0], [2.063, 3.299, 39.902]], "species": ["Zr", "Zr", "Zr", "Zr", "Zr", "Zr", "Te", "Te", "Te", "Zn", "Zn", "Zn", "Te", "Te", "Cd", "Cd", "Te", "Te", "Cd", "Cd", "Te", "Te", "Cd", "Cd", "Te", "Te", "Cd", "Cd", "Te", "Te", "Cd", "Cd", "Te", "Te", "Cd", "Cd", "Te", "Te", "Cd", "Cd", "Te", "Te", "Cd", "Cd", "Cd", "Te", "Te", "Cd", "Cd", "Zr", "Cd", "Te", "Te", "Te", "Te", "Zr", "Zr", "Zr", "Zr", "Zr", "Zr", "Zn", "Zn", "Zn", "Zn", "Zn", "Zn", "Zr", "Zr", "Zr", "Zr", "Zr", "Zr", "Zn", "Zn", "Zn", "Zn", "Zn", "Zn", "Zr", "Zr", "Zr", "Zr", "Zr", "Zr", "Zn", "Zn", "Zn", "Zn", "Zn", "Zn"], "cartesian_positions_angstrom": [[-7.755, 0.611, -14.387], [-1.51, 0.607, -14.388], [-7.735, 3.811, -14.266], [-1.541, 3.809, -14.283], [-4.634, 0.449, -14.11], [-4.638, 3.763, -13.915], [-0.001, 2.173, -12.292], [-6.539, 5.557, -12.23], [-2.725, 5.551, -12.233], [-6.22, 2.119, -12.155], [-3.048, 2.117, -12.16], [-4.63, 3.783, -10.744], [-2.569, 1.607, -9.351], [-6.709, 1.608, -9.348], [-4.641, 6.038, -9.32], [0.0, 0.523, -9.012], [-4.638, 4.814, -6.768], [0.0, 4.945, -7.058], [-2.314, 3.252, -7.015], [-6.963, 3.254, -7.014], [-2.32, 1.64, -4.639], [-6.959, 1.64, -4.639], [0.0, 0.0, -4.639], [-4.639, 0.0, -4.639], [0.0, 4.92, -2.32], [-4.639, 4.92, -2.32], [-6.959, 3.28, -2.32], [-2.32, 3.28, -2.32], [-6.959, 1.64, 0.0], [-2.32, 1.64, 0.0], [-4.639, 0.0, 0.0], [0.0, 0.0, 0.0], [-4.639, 4.92, 2.32], [0.0, 4.92, 2.32], [-2.32, 3.28, 2.32], [-6.959, 3.28, 2.32], [-2.32, 1.64, 4.639], [-6.959, 1.64, 4.639], [0.0, 0.0, 4.639], [-4.639, 0.0, 4.639], [0.048, 4.919, 7.021], [-4.693, 4.985, 6.984], [-6.892, 3.201, 7.045], [-2.372, 3.405, 6.819], [-9.168, 0.458, 8.916], [-2.409, 1.664, 9.051], [-6.758, 1.661, 9.552], [-4.574, 6.269, 9.61], [-3.144, 3.971, 10.498], [-7.166, 2.272, 12.536], [-4.3, 5.626, 12.558], [-7.203, 5.332, 12.723], [-1.364, 5.362, 12.664], [-0.607, 2.085, 12.618], [-4.313, 2.3, 12.744], [-2.621, 3.838, 14.792], [-2.514, 0.664, 14.611], [-8.732, 0.446, 14.761], [-8.849, 3.842, 14.801], [-5.645, 0.554, 14.878], [-5.66, 3.867, 14.946], [-4.022, 5.582, 16.579], [-1.039, 2.115, 16.582], [-1.051, 5.556, 16.581], [-4.033, 2.108, 16.612], [-7.299, 2.157, 16.618], [-7.266, 5.503, 16.665], [-2.562, 0.558, 18.487], [-8.774, 0.557, 18.497], [-5.676, 0.553, 18.461], [-2.555, 3.84, 18.389], [-8.77, 3.842, 18.408], [-5.648, 3.829, 18.373], [-4.128, 2.256, 20.21], [-1.024, 2.268, 20.239], [-7.206, 2.272, 20.254], [-4.123, 5.412, 20.216], [-1.028, 5.404, 20.245], [-7.202, 5.4, 20.248], [-2.574, 0.557, 21.981], [-8.781, 0.554, 21.989], [-5.634, 0.555, 21.984], [-2.584, 3.823, 22.076], [-8.779, 3.838, 22.098], [-5.641, 3.836, 22.08], [-4.032, 2.1, 23.881], [-1.122, 2.104, 23.878], [-7.203, 2.127, 23.862], [-3.998, 5.556, 23.893], [-1.155, 5.549, 23.892], [-7.201, 5.589, 23.793]]}}, {"contact_face": "(110)", "contact_strains_percent": [-1.3, -1.3], "area_angstrom2": 91.3, "formula": "Cd27Te33Zn33Zr37", "electron_barrier_eV": -0.09, "hole_barrier_eV": 1.33, "interface_energy_J_per_m2": 0.35, "rough_electron_barriers_at_the_semiconductors_upper_and_lower_faces_from_the_field_in_its_middle_eV": [-0.01, -0.16], "depth_of_the_deepest_atom_whose_bonding_differs_from_the_bulks_angstrom": 4.9, "k_mesh": [4, 2, 1], "largest_force_eV_per_angstrom": 0.039, "relaxation_settled": true, "thickest_mixed_layer_angstrom": 0.5, "contact_atoms": 70, "contact_atoms_over_3.6_angstrom_from_the_semiconductors": 43, "structure_from_the_learned_potential": {"lattice_angstrom": [[4.639, 6.561, 0.0], [-9.278, 6.561, 0.0], [-1.822, 4.301, 36.522]], "species": ["Zn", "Zn", "Zr", "Zn", "Zr", "Zr", "Zr", "Zn", "Zn", "Zr", "Zr", "Zn", "Zn", "Zr", "Zr", "Te", "Zr", "Zn", "Zn", "Zr", "Zr", "Te", "Zr", "Te", "Te", "Cd", "Te", "Cd", "Te", "Te", "Cd", "Te", "Te", "Te", "Cd", "Cd", "Cd", "Te", "Te", "Te", "Cd", "Cd", "Cd", "Te", "Te", "Te", "Cd", "Cd", "Cd", "Te", "Te", "Te", "Cd", "Cd", "Cd", "Te", "Te", "Te", "Cd", "Cd", "Cd", "Te", "Te", "Te", "Cd", "Cd", "Cd", "Te", "Te", "Te", "Cd", "Cd", "Cd", "Te", "Cd", "Cd", "Cd", "Te", "Te", "Te", "Zr", "Te", "Zr", "Zr", "Zr", "Zr", "Zr", "Zn", "Zr", "Zn", "Zn", "Zn", "Zn", "Zn", "Zn", "Zn", "Zn", "Zn", "Zr", "Zr", "Zr", "Zn", "Zn", "Zr", "Zr", "Zr", "Zn", "Zn", "Zn", "Zn", "Zn", "Zn", "Zr", "Zr", "Zr", "Zr", "Zr", "Zr", "Zn", "Zn", "Zn", "Zn", "Zn", "Zn", "Zr", "Zr", "Zr", "Zr", "Zr", "Zr"], "cartesian_positions_angstrom": [[-2.622, 11.183, -14.987], [-4.145, 5.653, -14.952], [4.302, 6.324, -15.027], [-5.724, 10.18, -14.822], [-1.915, 3.96, -14.895], [1.311, 5.165, -14.889], [-6.361, 7.456, -14.891], [0.461, 2.521, -14.682], [-0.967, 6.733, -14.626], [-3.314, 8.444, -14.783], [-0.315, 9.469, -14.774], [1.985, 7.826, -14.524], [-0.321, 4.433, -12.762], [-4.215, 10.829, -12.55], [-5.79, 5.256, -12.604], [-8.1, 7.027, -12.634], [-2.653, 6.067, -12.496], [-3.608, 3.354, -12.441], [-1.572, 8.906, -12.377], [-1.214, 1.84, -12.146], [2.042, 3.228, -12.171], [-4.801, 8.027, -12.203], [0.651, 6.96, -12.048], [2.959, 5.617, -10.78], [-2.471, 10.617, -10.201], [-0.286, 4.265, -10.081], [-1.524, 7.121, -10.077], [-4.141, 4.944, -10.05], [-2.722, 2.373, -9.718], [-7.391, 8.681, -9.393], [-8.669, 6.269, -9.07], [-4.56, 5.113, -7.125], [-4.681, 11.372, -6.799], [-0.046, 5.06, -7.134], [-2.166, 10.134, -6.643], [-7.145, 9.902, -6.841], [-2.305, 3.426, -6.784], [-2.32, 8.201, -4.639], [-6.959, 8.201, -4.639], [-2.32, 1.64, -4.639], [-4.639, 6.561, -4.639], [-9.278, 6.561, -4.639], [0.0, 6.561, -4.639], [-4.639, 4.92, -2.32], [-4.639, 11.481, -2.32], [0.0, 4.92, -2.32], [-2.32, 9.841, -2.32], [-6.959, 9.841, -2.32], [-2.32, 3.28, -2.32], [-2.32, 8.201, 0.0], [-6.959, 8.201, 0.0], [-2.32, 1.64, 0.0], [-4.639, 6.561, 0.0], [-9.278, 6.561, 0.0], [0.0, 6.561, 0.0], [-4.639, 4.92, 2.32], [-4.639, 11.481, 2.32], [0.0, 4.92, 2.32], [-2.32, 9.841, 2.32], [-6.959, 9.841, 2.32], [-2.32, 3.28, 2.32], [-2.32, 8.201, 4.639], [-6.959, 8.201, 4.639], [-2.32, 1.64, 4.639], [-4.639, 6.561, 4.639], [-9.278, 6.561, 4.639], [0.0, 6.561, 4.639], [-4.489, 4.961, 6.899], [-4.522, 11.514, 7.081], [-0.031, 4.967, 6.959], [-2.163, 9.973, 6.75], [-6.997, 9.78, 7.061], [-2.271, 3.323, 6.813], [-5.597, 7.476, 9.284], [-8.11, 6.006, 9.715], [-0.564, 5.707, 9.697], [-3.457, 5.733, 9.725], [-2.46, 9.589, 9.683], [2.45, 6.247, 9.832], [-3.284, 2.765, 9.734], [-5.486, 10.249, 9.852], [0.856, 2.802, 9.982], [-6.902, 7.631, 11.984], [-3.671, 8.142, 11.883], [-2.215, 4.202, 11.974], [-0.59, 9.444, 11.92], [1.191, 4.878, 12.107], [-1.079, 6.722, 12.204], [4.06, 6.162, 12.243], [-2.899, 11.172, 12.231], [1.79, 7.87, 12.261], [-4.7, 5.605, 12.259], [-0.069, 2.39, 12.506], [-5.682, 10.011, 12.526], [-5.178, 7.928, 14.373], [-0.581, 4.546, 14.42], [-3.745, 3.501, 14.356], [-2.065, 8.944, 14.325], [-2.884, 6.237, 14.502], [0.25, 7.243, 14.518], [-6.017, 5.211, 14.54], [-8.314, 6.834, 14.526], [2.611, 5.626, 14.583], [-1.446, 1.863, 14.663], [1.778, 2.945, 14.694], [-4.271, 10.584, 14.745], [-2.786, 11.166, 17.067], [1.694, 7.856, 16.986], [-5.903, 10.087, 17.051], [-4.474, 5.64, 16.94], [-1.324, 6.752, 16.913], [0.156, 2.42, 17.0], [-3.636, 8.357, 16.905], [0.998, 5.13, 16.91], [-6.725, 7.34, 16.914], [-0.595, 9.469, 16.784], [-2.152, 4.064, 16.862], [4.125, 6.244, 16.945], [-2.046, 8.961, 19.258], [2.61, 5.599, 19.27], [-5.232, 7.906, 19.288], [-3.729, 3.41, 19.163], [-0.558, 4.482, 19.229], [-8.27, 6.791, 19.323], [-2.897, 6.201, 19.33], [1.757, 2.923, 19.286], [-5.902, 5.166, 19.425], [0.166, 7.205, 19.336], [-1.413, 1.757, 19.301], [-4.298, 10.613, 19.392]]}, "structure_relaxed_in_r2scan": {"lattice_angstrom": [[4.639, 6.561, 0.0], [-9.278, 6.561, 0.0], [-1.837, 4.435, 36.56]], "species": ["Zn", "Zn", "Zr", "Zn", "Zr", "Zr", "Zr", "Zn", "Zn", "Zr", "Zr", "Zn", "Zn", "Zr", "Zr", "Te", "Zr", "Zn", "Zn", "Zr", "Zr", "Te", "Zr", "Te", "Te", "Cd", "Te", "Cd", "Te", "Te", "Cd", "Te", "Te", "Te", "Cd", "Cd", "Cd", "Te", "Te", "Te", "Cd", "Cd", "Cd", "Te", "Te", "Te", "Cd", "Cd", "Cd", "Te", "Te", "Te", "Cd", "Cd", "Cd", "Te", "Te", "Te", "Cd", "Cd", "Cd", "Te", "Te", "Te", "Cd", "Cd", "Cd", "Te", "Te", "Te", "Cd", "Cd", "Cd", "Te", "Cd", "Cd", "Cd", "Te", "Te", "Te", "Zr", "Te", "Zr", "Zr", "Zr", "Zr", "Zr", "Zn", "Zr", "Zn", "Zn", "Zn", "Zn", "Zn", "Zn", "Zn", "Zn", "Zn", "Zr", "Zr", "Zr", "Zn", "Zn", "Zr", "Zr", "Zr", "Zn", "Zn", "Zn", "Zn", "Zn", "Zn", "Zr", "Zr", "Zr", "Zr", "Zr", "Zr", "Zn", "Zn", "Zn", "Zn", "Zn", "Zn", "Zr", "Zr", "Zr", "Zr", "Zr", "Zr"], "cartesian_positions_angstrom": [[-2.62, 11.153, -14.948], [-4.253, 5.55, -14.964], [4.328, 6.316, -15.047], [-5.66, 10.13, -14.838], [-1.96, 3.898, -14.933], [1.408, 5.121, -14.868], [-6.426, 7.421, -14.881], [0.432, 2.532, -14.736], [-0.938, 6.621, -14.715], [-3.335, 8.338, -14.85], [-0.375, 9.374, -14.828], [1.963, 7.786, -14.568], [-0.318, 4.465, -12.846], [-4.241, 10.86, -12.565], [-5.835, 5.314, -12.565], [-8.23, 7.09, -12.612], [-2.665, 6.038, -12.56], [-3.698, 3.388, -12.507], [-1.59, 8.937, -12.402], [-1.338, 1.932, -12.192], [2.025, 3.251, -12.189], [-4.787, 8.047, -12.276], [0.634, 6.932, -12.111], [2.921, 5.611, -10.737], [-2.475, 10.62, -10.211], [-0.274, 4.189, -10.148], [-1.521, 7.098, -10.125], [-4.077, 4.899, -10.086], [-2.652, 2.378, -9.592], [-7.226, 8.612, -9.362], [-8.716, 6.323, -9.068], [-4.546, 5.121, -7.094], [-4.681, 11.373, -6.799], [-0.022, 5.106, -7.099], [-2.163, 10.155, -6.652], [-7.168, 9.899, -6.866], [-2.262, 3.45, -6.787], [-2.32, 8.201, -4.639], [-6.959, 8.201, -4.639], [-2.32, 1.64, -4.639], [-4.639, 6.561, -4.639], [-9.278, 6.561, -4.639], [0.0, 6.561, -4.639], [-4.639, 4.92, -2.32], [-4.639, 11.481, -2.32], [0.0, 4.92, -2.32], [-2.32, 9.841, -2.32], [-6.959, 9.841, -2.32], [-2.32, 3.28, -2.32], [-2.32, 8.201, 0.0], [-6.959, 8.201, 0.0], [-2.32, 1.64, 0.0], [-4.639, 6.561, 0.0], [-9.278, 6.561, 0.0], [0.0, 6.561, 0.0], [-4.639, 4.92, 2.32], [-4.639, 11.481, 2.32], [0.0, 4.92, 2.32], [-2.32, 9.841, 2.32], [-6.959, 9.841, 2.32], [-2.32, 3.28, 2.32], [-2.32, 8.201, 4.639], [-6.959, 8.201, 4.639], [-2.32, 1.64, 4.639], [-4.639, 6.561, 4.639], [-9.278, 6.561, 4.639], [0.0, 6.561, 4.639], [-4.468, 4.973, 6.884], [-4.476, 11.567, 7.055], [0.003, 4.979, 6.942], [-2.157, 10.046, 6.708], [-6.969, 9.715, 7.182], [-2.239, 3.375, 6.772], [-5.561, 7.416, 9.342], [-8.056, 5.943, 9.683], [-0.554, 5.681, 9.692], [-3.422, 5.668, 9.814], [-2.457, 9.535, 9.674], [2.451, 6.186, 9.781], [-3.299, 2.724, 9.711], [-5.478, 10.206, 9.851], [0.765, 2.695, 10.035], [-6.839, 7.632, 12.005], [-3.641, 8.139, 11.922], [-2.136, 4.092, 11.994], [-0.572, 9.477, 11.904], [1.254, 4.827, 12.088], [-1.06, 6.675, 12.23], [4.082, 6.213, 12.17], [-2.942, 11.139, 12.224], [1.752, 7.819, 12.262], [-4.593, 5.572, 12.35], [0.026, 2.369, 12.627], [-5.625, 10.035, 12.54], [-5.116, 7.926, 14.396], [-0.535, 4.511, 14.409], [-3.809, 3.537, 14.379], [-2.053, 8.936, 14.36], [-2.841, 6.207, 14.563], [0.24, 7.251, 14.54], [-6.071, 5.246, 14.555], [-8.398, 6.879, 14.515], [2.623, 5.624, 14.529], [-1.527, 1.874, 14.679], [1.838, 2.937, 14.695], [-4.252, 10.617, 14.764], [-2.829, 11.182, 17.122], [1.656, 7.862, 17.052], [-5.923, 10.08, 17.07], [-4.454, 5.65, 16.937], [-1.326, 6.771, 16.962], [0.161, 2.392, 16.965], [-3.651, 8.39, 16.943], [0.971, 5.134, 16.885], [-6.735, 7.324, 16.897], [-0.62, 9.5, 16.836], [-2.136, 4.047, 16.901], [4.063, 6.244, 16.936], [-2.068, 9.013, 19.325], [2.527, 5.611, 19.266], [-5.269, 7.935, 19.273], [-3.702, 3.413, 19.185], [-0.563, 4.517, 19.236], [-8.264, 6.783, 19.258], [-2.915, 6.235, 19.325], [1.712, 2.931, 19.263], [-5.888, 5.194, 19.406], [0.134, 7.241, 19.378], [-1.393, 1.766, 19.327], [-4.364, 10.65, 19.405]]}}, {"contact_face": "(110)", "contact_strains_percent": [-1.3, -1.3], "area_angstrom2": 60.9, "formula": "Cd18Te23Zn20Zr21", "electron_barrier_eV": -0.26, "hole_barrier_eV": 1.5, "interface_energy_J_per_m2": 0.36, "rough_electron_barriers_at_the_semiconductors_upper_and_lower_faces_from_the_field_in_its_middle_eV": [-0.49, -0.02], "k_mesh": [4, 4, 1], "largest_force_eV_per_angstrom": 0.108, "relaxation_settled": true, "thickest_mixed_layer_angstrom": 0.2, "contact_atoms": 41, "contact_atoms_over_3.6_angstrom_from_the_semiconductors": 23, "structure_from_the_learned_potential": {"lattice_angstrom": [[4.639, 6.561, 0.0], [-4.639, 6.561, 0.0], [1.515, -3.352, 35.826]], "species": ["Zr", "Zn", "Zn", "Zr", "Zn", "Zr", "Zn", "Zr", "Zn", "Zr", "Te", "Zn", "Zr", "Zr", "Te", "Cd", "Te", "Te", "Cd", "Te", "Te", "Cd", "Cd", "Te", "Te", "Cd", "Cd", "Te", "Te", "Cd", "Cd", "Te", "Te", "Cd", "Cd", "Te", "Te", "Cd", "Cd", "Te", "Te", "Cd", "Cd", "Te", "Te", "Cd", "Cd", "Cd", "Te", "Cd", "Te", "Te", "Te", "Te", "Zr", "Zn", "Zn", "Zr", "Zr", "Zr", "Zr", "Zr", "Zn", "Zn", "Zn", "Zn", "Zn", "Zn", "Zn", "Zn", "Zr", "Zr", "Zr", "Zr", "Zn", "Zn", "Zn", "Zn", "Zr", "Zr", "Zr", "Zr"], "cartesian_positions_angstrom": [[0.164, 7.572, -14.548], [-2.248, 9.167, -14.477], [-2.164, 5.816, -14.43], [0.143, 10.811, -14.5], [2.469, 5.825, -14.361], [0.193, 0.927, -14.307], [2.597, 9.167, -14.242], [0.168, 4.384, -14.009], [0.168, 12.477, -12.124], [-1.668, 7.23, -12.09], [0.564, 9.238, -12.056], [0.008, 2.125, -11.936], [2.577, 3.792, -11.916], [2.123, 6.879, -11.826], [-0.062, 4.946, -11.08], [-0.749, 12.055, -9.6], [-2.467, 8.48, -9.499], [2.629, 8.104, -9.131], [-0.013, 7.134, -8.934], [0.053, 11.437, -6.974], [0.022, 5.024, -7.007], [-2.312, 9.894, -6.883], [-2.242, 3.336, -6.881], [-2.32, 8.201, -4.639], [2.32, 8.201, -4.639], [-4.639, 6.561, -4.639], [0.0, 6.561, -4.639], [0.0, 11.481, -2.32], [0.0, 4.92, -2.32], [-2.32, 9.841, -2.32], [-2.32, 3.28, -2.32], [-2.32, 8.201, 0.0], [2.32, 8.201, 0.0], [-4.639, 6.561, 0.0], [0.0, 6.561, 0.0], [0.0, 11.481, 2.32], [0.0, 4.92, 2.32], [-2.32, 9.841, 2.32], [-2.32, 3.28, 2.32], [-2.32, 8.201, 4.639], [2.32, 8.201, 4.639], [-4.639, 6.561, 4.639], [0.0, 6.561, 4.639], [-0.062, 11.485, 6.965], [0.028, 4.9, 6.965], [-2.348, 9.808, 6.935], [-2.35, 3.363, 6.881], [-0.02, 0.356, 8.903], [-2.132, 8.091, 9.166], [0.187, 6.372, 9.332], [2.36, 8.535, 9.543], [-0.192, 12.336, 11.729], [1.596, 4.027, 11.72], [-1.281, 5.663, 11.882], [1.619, 6.735, 12.053], [-0.054, 9.128, 11.989], [-1.278, 2.542, 12.019], [-2.95, 7.954, 12.112], [-1.053, 10.705, 14.08], [-0.303, 4.111, 14.129], [3.914, 7.411, 14.209], [-0.62, 7.437, 14.211], [1.645, 9.268, 14.115], [-2.988, 5.67, 14.354], [1.637, 5.901, 14.714], [-2.986, 8.851, 14.705], [-0.571, 5.754, 16.562], [-0.707, 9.08, 16.566], [-0.738, 12.304, 16.58], [-0.595, 2.474, 16.595], [-2.981, 7.235, 16.83], [1.678, 4.065, 16.86], [1.675, 7.581, 16.761], [-2.985, 4.127, 16.616], [-2.936, 5.844, 19.307], [-2.992, 8.948, 19.19], [1.631, 5.838, 18.989], [1.679, 9.138, 19.083], [-0.642, 0.812, 19.109], [-0.701, 4.138, 18.981], [-0.664, 7.462, 19.01], [-0.607, 10.725, 19.063]]}, "structure_relaxed_in_r2scan": {"lattice_angstrom": [[4.639, 6.561, 0.0], [-4.639, 6.561, 0.0], [1.477, -3.347, 35.85]], "species": ["Zr", "Zn", "Zn", "Zr", "Zn", "Zr", "Zn", "Zr", "Zn", "Zr", "Te", "Zn", "Zr", "Zr", "Te", "Cd", "Te", "Te", "Cd", "Te", "Te", "Cd", "Cd", "Te", "Te", "Cd", "Cd", "Te", "Te", "Cd", "Cd", "Te", "Te", "Cd", "Cd", "Te", "Te", "Cd", "Cd", "Te", "Te", "Cd", "Cd", "Te", "Te", "Cd", "Cd", "Cd", "Te", "Cd", "Te", "Te", "Te", "Te", "Zr", "Zn", "Zn", "Zr", "Zr", "Zr", "Zr", "Zr", "Zn", "Zn", "Zn", "Zn", "Zn", "Zn", "Zn", "Zn", "Zr", "Zr", "Zr", "Zr", "Zn", "Zn", "Zn", "Zn", "Zr", "Zr", "Zr", "Zr"], "cartesian_positions_angstrom": [[0.206, 7.578, -14.549], [-2.222, 9.158, -14.514], [-2.136, 5.87, -14.529], [0.206, 10.808, -14.46], [2.464, 5.79, -14.37], [0.192, 0.945, -14.233], [2.615, 9.155, -14.298], [0.128, 4.416, -13.972], [0.122, 12.459, -12.089], [-1.651, 7.23, -12.152], [0.56, 9.229, -12.043], [-0.008, 2.144, -11.909], [2.546, 3.807, -11.939], [2.08, 6.86, -11.846], [-0.085, 4.925, -11.024], [-0.781, 11.992, -9.588], [-2.457, 8.503, -9.478], [2.662, 8.067, -9.102], [-0.01, 7.151, -8.99], [0.061, 11.442, -6.942], [0.025, 5.035, -6.983], [-2.312, 9.885, -6.922], [-2.234, 3.328, -6.925], [-2.32, 8.201, -4.639], [2.32, 8.201, -4.639], [-4.639, 6.561, -4.639], [0.0, 6.561, -4.639], [0.0, 11.481, -2.32], [0.0, 4.92, -2.32], [-2.32, 9.841, -2.32], [-2.32, 3.28, -2.32], [-2.32, 8.201, 0.0], [2.32, 8.201, 0.0], [-4.639, 6.561, 0.0], [0.0, 6.561, 0.0], [0.0, 11.481, 2.32], [0.0, 4.92, 2.32], [-2.32, 9.841, 2.32], [-2.32, 3.28, 2.32], [-2.32, 8.201, 4.639], [2.32, 8.201, 4.639], [-4.639, 6.561, 4.639], [0.0, 6.561, 4.639], [-0.05, 11.464, 6.936], [0.026, 4.885, 6.938], [-2.35, 9.795, 6.971], [-2.346, 3.33, 6.934], [0.024, 0.302, 8.936], [-2.107, 8.051, 9.137], [0.205, 6.359, 9.335], [2.393, 8.446, 9.506], [-0.189, 12.445, 11.802], [1.609, 4.082, 11.529], [-1.296, 5.743, 11.919], [1.607, 6.743, 12.076], [-0.05, 9.103, 12.049], [-1.275, 2.534, 11.988], [-2.946, 8.048, 12.128], [-1.115, 10.724, 13.999], [-0.205, 4.129, 14.016], [3.848, 7.491, 14.214], [-0.579, 7.458, 14.224], [1.647, 9.311, 14.088], [-2.988, 5.707, 14.362], [1.642, 5.905, 14.802], [-2.966, 8.851, 14.723], [-0.54, 5.746, 16.549], [-0.757, 9.071, 16.555], [-0.79, 12.314, 16.565], [-0.562, 2.484, 16.58], [-2.995, 7.188, 16.834], [1.661, 4.068, 16.866], [1.669, 7.647, 16.839], [-2.995, 4.107, 16.591], [-2.945, 5.826, 19.366], [-3.009, 8.945, 19.188], [1.621, 5.822, 19.018], [1.674, 9.127, 19.177], [-0.646, 0.782, 19.114], [-0.73, 4.121, 18.98], [-0.685, 7.438, 19.022], [-0.596, 10.696, 19.064]]}}], "notes_on_the_results": {"notes": ["in cells 1, 2, 3 and 4 the two interfaces together are rich in the semiconductor's anions, as the search could choose among a face's endings and add atoms; a real contact with fewer to draw on could have another barrier", "at electron barriers under 0.12 eV the Fermi level is inside r²SCAN's own conduction band, whose electrons may hold the barrier up", "in 1 of its 4 cells the two crystals have mixed, so the interface isn't abrupt: the barrier there is that of the mixed layer found, and not of the contact's own crystal and face, and the interface energy includes the heat of that reaction, as far as this thin cell and short search let it go", "the search could add or remove atoms at the chemical potentials given, as if from a reservoir, and the interface energy includes what that gained; had the two crystals been their only source, with pure elements left over, the same cells would give 0.80 J/m², or less if those elements reacted in turn", "the calculated gap is 0.2 to 0.4 eV narrower than the measured one"]}, "run_times": ["structure search with the learned potential PET-MAD, 4 runs (82 to 154 atoms): 439 to 490 s each on 16 vCPUs (AMD EPYC, Intel Xeon).", "r²SCAN relaxation in our DFT code, 4 runs (82 to 154 atoms): 64 to 469 s each on 16 vCPUs (AMD EPYC, Intel Xeon).", "r²SCAN single point in our DFT code (154 atoms): 684 s on 60 vCPUs (Intel Xeon).", "r²SCAN single point in our DFT code, 3 runs (82 to 130 atoms): 149 to 223 s each on 16 vCPUs (AMD EPYC, Intel Xeon)."]}